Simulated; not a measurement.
{"formula": "NiRhF6", "space_group": "Fm-3m", "property": "band gap", "method": {"name": "HSE06, without phonons or spin–orbit coupling", "program": "dft", "known_error": "In our tests on 44 magnetic insulators of 3d metals, HSE06 missed the measured gap, mostly an edge of absorption, by 0.7 eV on average, and was usually too wide."}, "notes": ["The least direct gap is taken within one spin.", "HSE06 can hold up moments and open a false gap in a compound that is really a metal, as many with one d electron or a mixed valence are.", "An atomic sphere holds only a third to three quarters of a 4d or 5d ion's spin.", "The remaining notes are on the crystal's structure and ground state.", "r²SCAN+U can choose the wrong magnetic order, or give one to a crystal that really has none."], "caution": "The crystal's structure or ground state is in some doubt; see the notes after the results.", "structure": {"cell": {"a": 7.786}, "sites": [["Ni", "4a", 0, 0, 0], ["Rh", "4b", 0.5, 0.5, 0.5], ["F", "24e", 0.2543, 0, 0]], "relaxed_in": "r²SCAN+U (U = 2.4 eV on Ni)", "starting_structure": "a calculated one from the Alexandria database"}, "values": {"band_gap_eV": 1.98, "gap_type": "indirect", "valence_top_at": "Γ", "conduction_bottom_at": "L", "least_direct_gap_eV": 2.04, "least_direct_gap_at": "Γ", "sizes_of_the_largest_moments_within_atomic_spheres_μB": {"Ni": 1.76, "Rh": 0.66}}, "ground_state": {"method": "r²SCAN+U", "program": "dft", "energy_above_hull_meV_per_atom": 74, "band_gap_eV": 0.34, "magnetic_order": "ferromagnetic"}, "notes_on_the_results": {"notes": ["Both edges belong to the minority spin.", "The remaining notes are on the crystal's structure and ground state.", "The crystal lies 74 meV per atom above another structure of this formula, one from the Materials Project in space group R-3.", "A distortion to a lower symmetry shifts atoms by up to 0.03 Å, which is averaged out in the structure that is given.", "The ground state leaves out spin–orbit coupling, which is strong on Rh, and can change or remove the moments, and with them the order and any gap."]}, "run_times": {"this_property": ["HSE06 single point with band energies (8 atoms, 75 k-points, bands at 6 k-points, spin-polarised): 22 s on 16 vCPUs (AMD EPYC)."]}}